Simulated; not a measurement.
{"formula": "Ti2Pt2SnSi", "space_group": "Pm", "property": "doping limits", "method": {"name": "r²SCAN supercells of the charged native defects, at one k-point, corrected for their size, and set against HSE06's band edges", "program": "VASP 6.6.1, with our DFT code for the band edges and the permittivity, and pydefect 0.10.1 for the correction", "known_error": "Where two crystals' limits differed by 0.75 eV or more, the one with the lower value had reached the higher measured carrier density in 26 of 26 p-type pairs, mostly against three oxides, and 36 of 47 n-type ones, and in wide gaps the limits can be too hopeful by 0.7 eV or more."}, "notes": ["A limit is the Fermi level at which the first of these native defects costs nothing, and says nothing of whether a dopant dissolves or is shallow.", "The remaining notes are on the crystal's structure and ground state.", "In an intermetallic compound, boride, carbide or silicide of a transition metal, the gap in r²SCAN can be too wide as well as too narrow.", "With spin–orbit coupling a gap in r²SCAN is usually too narrow, so it needn't be nearer the real one than the gap without."], "caution": "Some of these results are doubtful; see the notes after them.", "structure": {"cell": {"a": 10.441, "b": 4.257, "c": 10.469, "beta": 109.44}, "sites": [["Ti", "1a", 0, 0, 0], ["Ti", "1a", 0.2426, 0, 0.7536], ["Ti", "1a", 0.4903, 0, 0.4848], ["Ti", "1a", 0.751, 0, 0.2467], ["Ti", "1b", 0.1201, 0.5, 0.3632], ["Ti", "1b", 0.3687, 0.5, 0.1199], ["Ti", "1b", 0.627, 0.5, 0.8765], ["Ti", "1b", 0.8658, 0.5, 0.6202], ["Pt", "1a", 0.239, 0, 0.9987], ["Pt", "1a", 0.4962, 0, 0.7466], ["Pt", "1a", 0.7326, 0, 0.4838], ["Pt", "1a", 0.9999, 0, 0.2391], ["Pt", "1b", 0.1178, 0.5, 0.6361], ["Pt", "1b", 0.3673, 0.5, 0.357], ["Pt", "1b", 0.635, 0.5, 0.1321], ["Pt", "1b", 0.882, 0.5, 0.8826], ["Sn", "1a", 0.4977, 0, -0.0001], ["Sn", "1a", 0.7478, 0, 0.7452], ["Sn", "1a", 0.9951, 0, 0.4955], ["Sn", "1b", 0.3669, 0.5, 0.6165], ["Si", "1a", 0.2455, 0, 0.243], ["Si", "1b", 0.1203, 0.5, 0.8757], ["Si", "1b", 0.619, 0.5, 0.3671], ["Si", "1b", 0.875, 0.5, 0.1223]], "relaxed_in": "r²SCAN", "starting_structure": "a calculated one from the Open Quantum Materials Database"}, "values": {"host_band_gap_eV": 1.43, "p_type_limit_above_valence_band_eV": -0.26, "n_type_limit_below_conduction_band_eV": -0.03, "growth_for_these_limits": "the best for each doping"}, "ground_state": {"method": "r²SCAN", "program": "our DFT code", "energy_above_hull_meV_per_atom": 27, "magnetic_order": "none"}, "notes_on_the_results": {"notes": ["The limits are from vacancies of Ti, Pt, Sn and Si; interstitial Ti, Pt, Sn and Si; the antisites Ti on Pt, Ti on Sn, Ti on Si, Pt on Ti, Pt on Sn, Pt on Si, Sn on Ti, Sn on Pt, Sn on Si, Si on Ti, Si on Pt and Si on Sn. Of the sites of Ti, Pt, Sn and Si, only three each were calculated. Net charges are in brackets, with any spin. The elements' usual charges are no guide here, so each is taken with its electrons paired at growing charges of both signs, up to one that is too great for it, and beyond 4 only as far as its ions' full charges lead. Unpaired electrons are tried where one of those states has a level for them. A listed state needn't be the defect's stable one anywhere in the gap, and at a high charge may include carriers that the host traps beside it. A defect that rebuilds its bonds in a way that wasn't calculated may cost less, which would make a limit too hopeful. The supercell has 72 atoms, and its images lie 10.4 Å apart. There, at one mean-value k-point, away from Γ, VASP relaxed 537 defect structures with PBEsol, and then, with r²SCAN, each defect's best at each charge that it held. A relaxation stops, often at its first step in the second functional, once it is predicted to gain under 4 meV more in the first or 8 meV in the second, and that gain is counted. One that runs out of steps may have up to 50 meV left. The size correction (after Kumagai and Oba) uses a static permittivity of 23.", "Aligned by the mean electrostatic potential, HSE06's valence-band top lies 0.21 eV below r²SCAN's, and its conduction-band bottom 0.22 eV above r²SCAN's, whose gap is 1.00 eV with the supercell's settings. These values leave out spin–orbit coupling, which narrows the ground state's gap by 0.12 eV. The chemical potentials are bounded by the crystal's competing phases, calculated in our DFT code with r²SCAN at 0 K. Any lower form of its own formula is ignored. These energies put the crystal 27 meV per atom above its competing phases of other formulas, which is within the functional's error, so it is taken as level with them, which narrows the chemical potentials' range or fixes them.", "p-type limit: −0.26 eV, counted from the valence-band top into the gap, and so inside the band. Only with the Fermi level there would interstitial Ti (4+) and interstitial Sn (4+) cost nothing. By HSE06's edges that is too near the edge to tell whether p-type doping is hindered. This is with chemical potentials, counted from the elements at 0 K, of −1.50 eV for Ti, −0.77 eV for Pt, −0.53 eV for Sn and −0.93 eV for Si, in equilibrium with solid TiPtSi from the Materials Project, solid TiPtSn from the Materials Project and solid TiPt₅Si (structure by analogy). The limit depends on how stable solid TiPt₅Si really is, for which only a predicted structure was used.", "In that growth, with the Fermi level at the valence-band top, the formation energies, in the order in which the donors would pin it, are 1.06 eV for interstitial Ti (4+), 1.06 eV for interstitial Sn (4+), 1.35 eV for interstitial Pt (4+), 1.01 eV for interstitial Ti (3+, spin 1/2), 1.15 eV for interstitial Pt (3+, spin 1/2), 1.19 eV for interstitial Sn (3+, spin 1/2), 2.64 eV for Pt on Ti (5+, spin 1/2), 2.11 eV for Sn on Ti (4+), 2.17 eV for Pt on Ti (4+), 1.65 eV for Sn on Ti (3+, spin 1/2), 1.11 eV for interstitial Pt (2+, spin 1), 2.37 eV for interstitial Si (4+), 2.40 eV for Si on Ti (4+), 1.83 eV for Pt on Ti (3+, spin 1/2), 1.26 eV for interstitial Ti (2+, spin 1), 2.59 eV for Si on Pt (4+), 1.96 eV for Si on Ti (3+, spin 1/2), 1.35 eV for Sn on Ti (2+), 1.49 eV for interstitial Sn (2+, spin 1), 2.99 eV for Sn on Pt (4+), 2.27 eV for interstitial Si (3+, spin 1/2), 1.66 eV for Pt on Ti (2+), 1.67 eV for Si on Ti (2+), 2.64 eV for Si on Pt (3+, spin 1/2), 3.66 eV for Ti on Sn (4+), 2.78 eV for Ti on Sn (3+, spin 3/2), 1.95 eV for Pt on Si (2+), 1.96 eV for the Ti vacancy (2+), 1.98 eV for Pt on Sn (2+), 4.01 eV for Ti on Pt (4+), 3.20 eV for Sn on Pt (3+, spin 1/2), 3.40 eV for Ti on Pt (3+, spin 1/2), 2.31 eV for interstitial Si (2+), 1.20 eV for Sn on Ti (+, spin 1/2), 2.48 eV for Ti on Sn (2+, spin 1), 2.60 eV for Ti on Si (2+, spin 1), 2.70 eV for the Sn vacancy (2+), 2.70 eV for the Si vacancy (2+), 2.99 eV for the Pt vacancy (2+), 3.01 eV for Si on Pt (2+), 1.51 eV for interstitial Pt (+, spin 1/2), 1.56 eV for Si on Ti (+, spin 1/2), 1.61 eV for interstitial Ti (+, spin 3/2), 3.75 eV for Sn on Pt (2+, spin 1), 2.00 eV for interstitial Sn (+, spin 3/2), 2.05 eV for Pt on Si (+, spin 1/2), 2.10 eV for Pt on Sn (+, spin 1/2), 2.16 eV for Pt on Ti (+, spin 1/2), 2.24 eV for the Ti vacancy (+, spin 1/2), 2.38 eV for Ti on Sn (+, spin 1/2), 2.42 eV for Ti on Si (+, spin 1/2), 5.19 eV for Ti on Pt (2+, spin 1), 2.73 eV for the Pt vacancy (+, spin 1/2), 3.00 eV for the Sn vacancy (+, spin 1/2), 3.00 eV for the Si vacancy (+, spin 1/2), 3.24 eV for interstitial Si (+, spin 1/2), 3.58 eV for Si on Pt (+, spin 3/2), 4.48 eV for Sn on Pt (+, spin 3/2) and 4.95 eV for Ti on Pt (+, spin 3/2). Where a defect costs more at a greater charge, by these energies it never takes that charge with the Fermi level in the gap. For a lower form of Ti on Pt (2+, spin 1) there is only a rough estimate from PBEsol, by which it would pin the Fermi level later. Interstitial Ti (4+) has 1 Si at 2.63 Å, 4 Ti at 2.69 to 2.82 Å, 3 Sn at 2.76 Å and 6 Pt at 2.89 to 3.14 Å.", "n-type limit: −0.03 eV, counted from the conduction-band bottom into the gap, and so inside the band. Only with the Fermi level there would the Ti vacancy (4−) and Pt on Si (4−) cost nothing. By HSE06's edges that is too near the edge to tell whether n-type doping is hindered. This is with chemical potentials, counted from the elements at 0 K, of −0.67 eV for Ti, −1.52 eV for Pt, −0.61 eV for Sn and −1.02 eV for Si, in equilibrium with solid TiPtSi from the Materials Project, solid TiPtSn from the Materials Project and solid Ti₅Si₃ from the Materials Project.", "In that growth, with the Fermi level at the conduction-band bottom, the formation energies, in the order in which the acceptors would pin it, are 0.12 eV for the Ti vacancy (4−), 0.12 eV for Pt on Si (4−), 0.44 eV for Pt on Sn (4−), 0.48 eV for Pt on Si (3−, spin 1/2), 0.97 eV for Ti on Si (4−), 0.73 eV for Ti on Si (3−, spin 1/2), 0.79 eV for Pt on Sn (3−, spin 1/2), 0.79 eV for the Ti vacancy (3−, spin 1/2), 1.23 eV for Ti on Sn (4−), 0.64 eV for Ti on Si (2−, spin 1), 1.32 eV for the Si vacancy (4−), 0.77 eV for Ti on Sn (2−, spin 1), 1.56 eV for the Sn vacancy (4−), 1.52 eV for the Si vacancy (3−, spin 1/2), 2.08 eV for Pt on Ti (4−), 2.09 eV for the Pt vacancy (4−), 1.07 eV for Pt on Si (2−, spin 1), 1.77 eV for the Sn vacancy (3−, spin 1/2), 1.84 eV for the Pt vacancy (3−, spin 1/2), 2.56 eV for Ti on Pt (4−, spin 1), 1.94 eV for Ti on Pt (3−, spin 3/2), 1.29 eV for interstitial Ti (2−), 1.32 eV for Pt on Sn (2−, spin 1), 1.56 eV for the Ti vacancy (2−, spin 1), 2.45 eV for Pt on Ti (3−, spin 1/2), 1.67 eV for the Pt vacancy (2−, spin 1), 1.93 eV for the Si vacancy (2−, spin 1), 4.07 eV for Si on Pt (4−), 1.03 eV for Ti on Si (−, spin 1/2), 2.06 eV for Sn on Ti (2−), 1.04 eV for Ti on Sn (−, spin 1/2), 2.16 eV for the Sn vacancy (2−, spin 1), 2.43 eV for Si on Ti (2−), 1.24 eV for interstitial Ti (−, spin 1/2), 2.89 eV for Ti on Pt (2−, spin 1), 3.00 eV for Pt on Ti (2−, spin 1), 3.02 eV for interstitial Pt (2−), 1.73 eV for the Pt vacancy (−, spin 1/2), 3.55 eV for interstitial Sn (2−), 3.65 eV for Si on Pt (2−), 1.88 eV for Pt on Si (−, spin 3/2), 3.97 eV for interstitial Si (2−), 2.02 eV for Sn on Ti (−, spin 1/2), 2.05 eV for Pt on Sn (−, spin 3/2), 2.42 eV for Si on Ti (−, spin 1/2), 2.46 eV for the Ti vacancy (−, spin 3/2), 2.52 eV for the Si vacancy (−, spin 3/2), 2.71 eV for the Sn vacancy (−, spin 3/2), 5.62 eV for Sn on Pt (2−), 3.17 eV for Ti on Pt (−, spin 3/2), 3.55 eV for interstitial Sn (−, spin 1/2), 3.65 eV for Pt on Ti (−, spin 1/2), 3.94 eV for Si on Pt (−, spin 1/2) and 5.29 eV for Sn on Pt (−, spin 1/2). Where a defect costs more at a greater charge, by these energies it never takes that charge with the Fermi level in the gap. Around the Ti vacancy (4−), its 4 nearest Pt (at first 2.65 Å away) move about 0.2 Å outwards, its nearest Si (at first 2.98 Å away) moves about 0.05 Å inwards, and its 5 nearest Sn (at first 3.03 to 3.14 Å away) move about 0.15 Å inwards.", "The Ti vacancy (4+), the Ti vacancy (3+), the Pt vacancy (4+), the Pt vacancy (3+), the Sn vacancy (4+), the Sn vacancy (3+), the Si vacancy (4+), the Si vacancy (3+), Ti on Sn (6+), Ti on Sn (5+), Ti on Si (4+), Ti on Si (3+), Pt on Sn (4+), Pt on Sn (3+), Pt on Si (4+), Pt on Si (3+), Sn on Si (2+), Sn on Si (+), Si on Sn (2+) and Si on Sn (+) are left out, since each doesn't hold that charge here, and takes electrons from the valence band or from distant atoms. Interstitial Ti (4−), interstitial Ti (3−), interstitial Pt (4−), interstitial Pt (−), interstitial Pt (3−), interstitial Sn (4−), interstitial Sn (3−), interstitial Si (4−), interstitial Si (−), interstitial Si (3−), Ti on Pt (5−), Ti on Sn (3−), Sn on Ti (4−), Sn on Ti (3−), Sn on Pt (4−), Sn on Pt (3−), Sn on Si (2−), Sn on Si (−), Si on Ti (4−), Si on Ti (3−), Si on Pt (6−), Si on Pt (3−), Si on Pt (5−), Si on Sn (2−) and Si on Sn (−) are left out, since each doesn't hold that charge here, and gives electrons to the conduction band or to distant atoms. Whether a defect holds a charge was tested only in PBEsol or r²SCAN, so a state that is left out might be held with the Fermi level between r²SCAN's band edge and HSE06's. Both limits lie beyond r²SCAN's own band edges, so such a state could pin the Fermi level sooner. A hole or an electron in a wide orbital that is made of a band's own states is taken to move with that band's edge from r²SCAN to HSE06. The formation energies above include that change, which is 0.43 eV for the Pt vacancy (2+), 0.21 eV for the Pt vacancy (+, spin 1/2), 0.43 eV for interstitial Pt (4+), 0.21 eV for interstitial Pt (3+, spin 1/2), 0.43 eV for interstitial Si (4+), 0.21 eV for interstitial Si (3+, spin 1/2), 0.22 eV for interstitial Si (+, spin 1/2), 0.21 eV for Ti on Pt (2+, spin 1), 0.86 eV for Ti on Pt (4+), 0.21 eV for Ti on Pt (3+, spin 1/2), 0.43 eV for Ti on Sn (2+, spin 1), 0.86 eV for Ti on Sn (4+), 0.64 eV for Ti on Sn (3+, spin 3/2), 0.21 eV for Ti on Sn (+, spin 1/2), 0.43 eV for Ti on Si (2+, spin 1), 0.21 eV for Ti on Si (+, spin 1/2), 0.43 eV for Pt on Ti (4+), 0.21 eV for Pt on Ti (3+, spin 1/2), 0.64 eV for Pt on Ti (5+, spin 1/2), 0.43 eV for Sn on Ti (2+), 0.86 eV for Sn on Ti (4+), 0.64 eV for Sn on Ti (3+, spin 1/2), 0.21 eV for Sn on Ti (+, spin 1/2), 0.43 eV for Si on Ti (2+), 0.86 eV for Si on Ti (4+), 0.64 eV for Si on Ti (3+, spin 1/2), 0.21 eV for Si on Ti (+, spin 1/2), 0.44 eV for the Pt vacancy (2−, spin 1), 0.88 eV for the Pt vacancy (4−), 0.22 eV for the Pt vacancy (−, spin 1/2), 0.66 eV for the Pt vacancy (3−, spin 1/2), 0.44 eV for interstitial Pt (2−), 0.22 eV for Ti on Pt (2−, spin 1), 0.44 eV for Ti on Pt (4−, spin 1), 0.44 eV for Sn on Ti (2−), 0.22 eV for Sn on Ti (−, spin 1/2), 0.88 eV for Sn on Pt (2−), 0.44 eV for Sn on Pt (−, spin 1/2), 0.44 eV for Si on Ti (2−), 0.22 eV for Si on Ti (−, spin 1/2), 0.44 eV for Si on Pt (2−), 0.44 eV for Si on Pt (4−) and 0.44 eV for Si on Pt (−, spin 1/2).", "The remaining notes are on the crystal's structure and ground state.", "The ground state's band edges weren't searched for again with spin–orbit coupling, so its gap with that may be too wide."]}, "run_times": {"this_property": ["Our DFT code, r²SCAN single point (24 atoms, 24 k-points): 27 s on 4 vCPUs (AMD EPYC).", "Our DFT code, HSE06 single point with band energies (24 atoms, 48 k-points, bands at 1 k-point): 5.6 min on 32 vCPUs (Intel Xeon).", "Our DFT code, r²SCAN single point with band energies (24 atoms, 48 k-points, bands at 4 k-points): 14 s on 16 vCPUs (AMD EPYC).", "Our DFT code, r²SCAN DFPT Γ-point phonons, permittivity and Born charges with their ground state (24 atoms, 60 k-points, further k-points of its own for the field's response): 6.5 min on 16 vCPUs (AMD EPYC).", "pydefect, finite-size charge corrections, 692 runs: 1 to 3 s each on 4 vCPUs, summing to 24 min.", "Its runs, timed or not, include those on the perfect crystal, and any on an element, but not those behind its hull of competing phases."]}}